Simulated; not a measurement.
{"formula": "Na6HCl5", "space_group": "C2/m", "property": "effective masses", "method": {"name": "r²SCAN without spin–orbit coupling or phonons, as the bare bands' conductivity masses, averaged over each edge's carriers at 300 K", "program": "The DFT code and BoltzTraP2 26.3.1", "known_error": "We have no test on bands as narrow as its holes', whose masses depend strongly on the functional, and whose real carriers often hop as small polarons, while in our tests the electrons' masses of 12 semiconductors were 8% off HSE06's."}, "notes": ["A carrier's mass is the harmonic mean over directions.", "The distance to the next band is the least at one k-point, among the states within 0.1 eV of the edge.", "Coordinates of k are in the reciprocal axes of the conventional cell.", "The remaining notes are on the crystal's structure and ground state.", "The gap in r²SCAN is typically 20 to 30% too narrow, by our tests."], "structure": {"cell": {"a": 6.765, "b": 11.719, "c": 6.756, "beta": 109.48}, "sites": [["Na", "4i", 0.2362, 0, 0.7604], ["Na", "8j", 0.2399, 0.1589, 0.2425], ["H", "2a", 0, 0, 0], ["Cl", "2d", 0, 0.5, 0.5], ["Cl", "4g", 0, 0.3332, 0], ["Cl", "4h", 0, 0.1676, 0.5]], "relaxed_in": "r²SCAN", "starting_structure": "a calculated one from the Alexandria database"}, "values": {"electron_mass_mₑ": 1.7, "electron_masses_by_direction_mₑ": {"at 2° from the normal to the ab plane": 1.2, "at 2° from a": 2.2, "along b": 2.5}, "electron_density_of_states_mass_mₑ": 2.6, "effective_density_of_conduction_states_at_300_K_per_cm3": 1.1e+20, "conduction_bottom_at": "near k = (0, 0.48, 0)", "distance_to_the_next_conduction_band_eV": 0.89, "hole_mass_mₑ": 8.7, "hole_masses_by_direction_mₑ": {"at 2° from [101]": 4.6, "along b": 14, "at 2° from [10−1]": 19}, "hole_density_of_states_mass_mₑ": 9.7, "effective_density_of_valence_states_at_300_K_per_cm3": 7.6e+20, "valence_top_at": "zone-boundary point k = (0, 1, 0.5)", "distance_to_the_next_valence_band_eV": 1.35}, "ground_state": {"method": "r²SCAN", "program": "dft", "energy_above_hull_meV_per_atom": 21, "magnetic_order": "none"}, "run_times": {"this_property": ["r²SCAN single point with band energies, 5 runs (12 atoms, 36 k-points): from 4 s (bands at 68 k-points) to 13 s (bands at 320 k-points) on 16 vCPUs (Intel Xeon), summing to 49 s.", "r²SCAN single point with band energies (12 atoms, 36 k-points, bands at 1 k-point): 9 s on 4 vCPUs (Intel Xeon).", "BoltzTraP2, band interpolation and Boltzmann transport (12 atoms, 2 bands, 582 irreducible k-points): 5 s on 4 vCPUs (AMD EPYC).", "Together these used 14 vCPU-minutes."]}}